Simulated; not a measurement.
{"formula": "HfVO4F", "space_group": "C2/m", "property": "Seebeck coefficient against doping and temperature", "of": {"carriers": "holes"}, "method": {"name": "Boltzmann equation at a constant relaxation time, on HSE06's bands with spin–orbit coupling, as our own script fitted them to its levels and r²SCAN's", "program": "The DFT code and BoltzTraP2 26.3.1", "known_error": "In our only tests with gaps over 1 eV in r²SCAN, on three oxides and TiCoSb, whose gaps reach 2.2 eV, it fell short of all 14 measured coefficients, typically by a third."}, "notes": ["BoltzTraP2 interpolated the bands from 147 k-points that symmetry leaves distinct, and misses further points near the edges by about 1 meV.", "Each mass is that of one parabolic band with as many holes and the same conductivity or Seebeck coefficient.", "While one sign of carrier conducts, the coefficient depends on how the relaxation time changes with energy, and not on its length. The second set of values has scattering in proportion to the density of states, which in doped crystals missed measurements by more, nearly always falling short, and sometimes had the wrong sign.", "Doping only moves the Fermi level in the static crystal's bands, which is crude at 10²¹ per cm³. Phonon drag and polarons are left out, and whether the crystal can be so doped or so heated isn't calculated.", "The remaining notes are on the crystal's structure and ground state.", "In our tests on thirteen oxides of pentavalent V, the gap in r²SCAN was from 13% narrower than the measured one to 30% wider, and more often wider."], "caution": "Some of these results are doubtful; see the notes after them.", "values": {"net_doping_per_cm3": [1e+18, 1e+19, 1e+20, 1e+21], "seebeck_coefficient_microvolt_per_K": {"300 K": [782, 584, 385, 185], "600 K": [805, 607, 408, 204], "900 K": [817, 619, 420, 217]}, "seebeck_coefficient_with_scattering_by_density_of_states_microvolt_per_K": {"300 K": [785, 587, 389, 197], "600 K": [817, 619, 420, 217], "900 K": [832, 634, 435, 233]}, "seebeck_coefficient_by_axis_microvolt_per_K": {"best conducting": {"300 K": [794, 595, 397, 197], "600 K": [812, 614, 415, 211], "900 K": [816, 617, 418, 214]}, "second": {"300 K": [743, 544, 345, 137], "600 K": [766, 567, 368, 162], "900 K": [794, 596, 397, 197]}, "third": {"300 K": [799, 600, 402, 199], "600 K": [854, 657, 459, 263], "900 K": [992, 795, 597, 408]}}, "conductivity_over_relaxation_time_1e18_per_ohm_m_s": {"300 K": [0.0037, 0.037, 0.36, 3.5], "600 K": [0.0028, 0.028, 0.28, 2.6], "900 K": [0.0022, 0.022, 0.22, 2.0]}, "conductivity_over_relaxation_time_by_axis_1e18_per_ohm_m_s": {"best conducting": {"300 K": [0.0083, 0.083, 0.83, 8.1], "600 K": [0.0068, 0.068, 0.68, 6.5], "900 K": [0.0054, 0.054, 0.54, 5.2]}, "second": {"300 K": [0.0025, 0.025, 0.25, 2.1], "600 K": [0.0014, 0.014, 0.13, 1.2], "900 K": [0.00092, 0.0092, 0.091, 0.81]}, "third": {"300 K": [0.00015, 0.0015, 0.015, 0.15], "600 K": [0.00013, 0.0013, 0.013, 0.13], "900 K": [0.00017, 0.0017, 0.017, 0.18]}}, "fermi_level_below_the_valence_band_top_eV": {"300 K": [-0.19, -0.13, -0.07, 0.0], "600 K": [-0.41, -0.29, -0.17, -0.04], "900 K": [-0.64, -0.46, -0.28, -0.1]}, "conductivity_mass_in_electron_masses": {"300 K": [7.7, 7.7, 7.7, 8.2], "600 K": [10, 10, 10, 11], "900 K": [13, 13, 13, 14]}, "seebeck_mass_in_electron_masses": {"300 K": [9.3, 9.3, 9.3, 8.4], "600 K": [5.6, 5.6, 5.5, 5.0], "900 K": [4.1, 4.1, 4.1, 3.7]}, "highest_power_factor_over_relaxation_time_1e10_W_per_m_K2_s": {"300 K": 12, "600 K": 11, "900 K": 9.6}, "doping_at_that_power_factor_per_cm3": {"300 K": 1e+21, "600 K": 1e+21, "900 K": 1e+21}, "seebeck_coefficient_at_that_power_factor_microvolt_per_K": {"300 K": 188, "600 K": 204, "900 K": 217}, "gap_of_these_bands_eV": 4.29}, "structure": {"cell": {"a": 8.967, "b": 6.745, "c": 6.49, "beta": 108.62}, "sites": [["Hf", "4i", 0.2147, 0, 0.1036], ["V", "4i", 0.3473, 0, 0.7097], ["O", "4i", 0.2523, 0, 0.4434], ["O", "4i", 0.4573, 0, 0.2341], ["O", "8j", 0.2071, 0.3079, 0.1509], ["F", "4i", 0.0158, 0, 0.8301]], "relaxed_in": "r²SCAN", "starting_structure": "a calculated one from the Alexandria database"}, "ground_state": {"method": "r²SCAN", "program": "dft", "energy_above_hull_meV_per_atom": 10, "magnetic_order": "none"}, "notes_on_the_results": {"notes": ["The holes are so heavy that they may hop rather than move in bands, which the calculation assumes.", "The bands are r²SCAN's, corrected by a fit to HSE06's own levels at 40 k-points. Near the edges the fit misses a point that is left out of it by about 4 meV, on average.", "The bands have a gap of 4.29 eV, against a gap of 3.15 eV in r²SCAN with spin–orbit coupling.", "Within 0.3 eV of their top, the valence bands have maxima at the zone-boundary point k = (1, 0, 0) (one valley) and at the zone-boundary point k = (0, 0, 0.5) (one valley, 0.28 eV lower). Here k is in the reciprocal axes of the conventional cell. Valleys with a barrier of under 15 meV between them count as one.", "The values without an axis are for grains of all orientations side by side. In so low a symmetry the axes are the conductivity's principal ones, which are found anew at each doping and temperature. It can conduct under 5% as well along the third as it does at best, so the coefficient there is of little use.", "The highest power factor is sought among the dopings of 10¹⁷ to 10²¹ per cm³ that give the coefficient the carriers' own sign, and leave the Fermi level within 0.5 eV of the gap. At 600 and 900 K it is still rising at one of those limits."]}, "run_times": {"this_property": ["r²SCAN+SOC single point with band energies, 4 runs (14 atoms, 48 k-points): from 15 s (bands at 10 k-points) to 53 s (bands at 98 k-points) on 16 vCPUs (Intel Xeon), summing to 1.7 min.", "Gaussian-process model of a hybrid's correction to the bands, 3 runs: 1 s each on 4 vCPUs (Intel Xeon), summing to 3 s.", "HSE06+SOC single point with band energies, 2 runs (14 atoms, 3×3×3 k-mesh, light settings): 1.7 min (bands at 18 k-points) and 5.1 min (bands at 12 k-points) on 16 vCPUs (Intel Xeon).", "BoltzTraP2, band interpolation and Boltzmann transport (14 atoms, 10 bands, 147 irreducible k-points): 5 s on 4 vCPUs (Intel Xeon).", "BoltzTraP2, band interpolation and search for valleys (14 atoms, 10 bands, 147 irreducible k-points): 2 s on 4 vCPUs (Intel Xeon).", "Together these used 2.3 vCPU-hours."]}}